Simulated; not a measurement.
{"formula": "YAlIrO6", "space_group": "P-31c", "property": "effective masses", "method": {"name": "r²SCAN without spin–orbit coupling or phonons, as the bare bands' conductivity masses, averaged over each edge's carriers at 300 K", "program": "The DFT code and BoltzTraP2 26.3.1", "known_error": "We have no test on magnets, whose masses depend strongly on the functional."}, "notes": ["A carrier's mass is the harmonic mean over directions.", "The distance to the next band is the least at one k-point, among the states within 0.1 eV of the edge.", "The masses are averaged over magnetic domains.", "Spin–orbit coupling on its heavy atoms can change the masses markedly.", "The moments are held in their order, which a real crystal may have lost at 300 K. Another order, even of nearly the same energy, can halve or double a heavy mass.", "The remaining notes are on the crystal's structure and ground state.", "The magnetic orders were compared without spin–orbit coupling, which is strong on Ir, and can change which is lowest.", "r²SCAN can choose the wrong magnetic order, or give one to a crystal that really has none."], "caution": "Some of these results are doubtful; see the notes after them.", "values": {"electron_mass_mₑ": 2.8, "electron_masses_by_direction_mₑ": {"in the ab plane": 2.3, "along c": 5.4}, "electron_density_of_states_mass_mₑ": 3.9, "effective_density_of_conduction_states_at_300_K_per_cm3": 2e+20, "distance_to_the_next_conduction_band_of_its_spin_eV": 0.0, "hole_mass_mₑ": 2.8, "hole_masses_by_direction_mₑ": {"in the ab plane": 3.0, "along c": 2.5}, "hole_density_of_states_mass_mₑ": 3.4, "effective_density_of_valence_states_at_300_K_per_cm3": 1.6e+20, "distance_to_the_next_valence_band_of_its_spin_eV": 0.1}, "structure": {"cell": {"a": 5.009, "c": 9.732}, "sites": [["Y", "2b", 0, 0, 0], ["Al", "2c", "1/3", "2/3", 0.25], ["Ir", "2d", "2/3", "1/3", 0.25], ["O", "12i", 0.0043, 0.3643, 0.143]], "relaxed_in": "r²SCAN", "starting_structure": "a calculated one from the Alexandria database"}, "ground_state": {"method": "r²SCAN", "program": "dft", "energy_above_hull_meV_per_atom": 18, "magnetic_order": "antiferromagnetic", "kind_of_order_is_decided_in_this_method": false}, "notes_on_the_results": {"notes": ["The gap of these bands, 0.60 eV, is well under HSE06's, 1.77, but HSE06 can overstate the gaps of such compounds, so either may be the nearer.", "The real crystal may be a metal, without these band edges.", "The magnetic cell is twice as large as the crystal's primitive cell. That folds the bands, so the next band can be the same one, brought from another wavevector.", "The remaining notes are on the crystal's structure and ground state.", "The magnetic order is undecided, since the states that were compared may fill their orbitals differently.", "Without a U, the gap in r²SCAN of a compound with moments on an open d shell can be several times too narrow."]}, "run_times": {"this_property": ["r²SCAN single point with band energies, 5 runs (36 atoms, 90 k-points, spin-polarised): from 35 s (bands at 46 k-points) to 1.7 min (bands at 320 k-points) on 16 vCPUs (AMD EPYC), summing to 6.6 min.", "BoltzTraP2, band interpolation and Boltzmann transport (36 atoms, 24 bands, 408 irreducible k-points): 9 s on 4 vCPUs (AMD EPYC).", "Together these used 1.8 vCPU-hours."]}}